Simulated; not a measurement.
{"step": "Mo((CH3)3CN)(N(CH3)2)2* → Mo((CH3)3CN)(N(CH3)2)* + N(CH3)2*", "face": "Mo(111)", "about": "Part of a network of reactions for the thermal atomic layer deposition of Mo on itself. The slab was cut from the crystal at rev-vdW-DF2's lattice (a = 3.149 Å), and is 9.7 Å thick, with its lowest 50% of atoms held. In rev-vdW-DF2 its surface energy is 8% above that of the lowest face that was tried, (110). In rev-vdW-DF2's tests of this slab with Cl, CO and an adatom, a finer k-mesh than the energies' moved an energy of adsorption by up to 0.03 eV (1.5%), a wider cell (where the site was the same) by 0.010 eV (0.6%), and more held layers by 0.06 eV (3.7%), where the percentages are of those energies' mean size.", "method": "Plane-wave PAW DFT in our DFT code. rev-vdW-DF2 made the structures and vibrations, from starts that learned potentials proposed, and r²SCAN+rVV10, optB88-vdW and RPBE are single points on those structures. optB88-vdW is close kin to rev-vdW-DF2, so their agreement shows little, and RPBE has no dispersion, so it binds large fragments too weakly. A star marks what is adsorbed. Each fragment is alone in its cell on a clean face, where a film that grows is crowded and rough. Energies are electronic, with no zero-point energy unless they say so. The slab is Mo108, with its lowest 54 atoms held, in a cell of 1.55 nm² by 27.5 Å, with a dipole correction. Its k-mesh is 2×2 shifted for structures and 2×2 shifted for energies, which are extrapolated from a Gaussian smearing of 0.2 eV. Each energy had a search for lower electronic states. rev-vdW-DF2's also tested for a magnet, and the other methods have spin only where it found one. Wavenumbers are with the slab held still, so by the reduced mass the stretch of a bond to one of its atoms is too low, by up to about half where that atom is much the lighter. Reactants and products are each at their lowest found, and apart, from runs that aren't among those timed here. Atoms count as bonded within 1.22 times the sum of their covalent radii plus 0.1 Å, and hollows of different stacking aren't told apart.", "search": "The learned potential PET-MAD began 18 scans and 40 guesses with the bonds half made, and refined the lowest, which it also tried at 24 other places. Another learned potential climbed from 32 copies of the lowest tops. DFT tried 2 of the lowest paths, and a lower one may exist. Moves between sites and conformers are taken to be faster than the step. One calculator jumped between all these structures, which is the likely cause of any warning on its trajectory's energy.", "known_errors": ["Against 15 barriers of small molecules on Ru, Rh, Ir and NiAl, derived from measurements (three are those of functionals that match molecular beams, one of them RPBE), the mean absolute error was 0.41 eV (46% of the mean size) in rev-vdW-DF2, 0.50 (55%) in r²SCAN+rVV10, 0.35 (39%) in optB88-vdW and 0.16 (18%) in RPBE. On average rev-vdW-DF2 put the 7 from the gas 0.56 eV (77%) too low, the 5 splittings on the surface 0.29 eV (31%) too low and the 3 recombinations 0.28 eV (22%) too high. In rev-vdW-DF2, 29 differences between them of over 0.2 eV (0.87 on average) were 58% off, and 86% had the right sign. So rev-vdW-DF2 missed our pass mark (0.2 eV and 25%, with differences under 50% off and 85% right in sign). RPBE met it. Trends between faces are barely tested. No measured case had a halogen, a precursor or a large ligand, or was on Mo or a silicide.", "In all 26 whole reactions that were checked against tabulated enthalpies (of metal halides, carbonyls and RuO₄), all four methods put the way from the gaseous precursor to the film too far uphill, by a mean 1.6 to 1.9 eV a molecule (47% to 57% of the mean size). Their spread doesn't show this error, and how it's shared among the steps is unknown.", "A random 162 steps were searched again on PET-MAD alone, about three times as hard and from another seed. In rev-vdW-DF2 its top was over 0.1 eV lower (about 14% of a typical barrier) in 24, and that much higher in 11. Only 10 of the lower ones were converged saddles that lead to the products, and those were at most 0.5 eV lower.", "As a test of the program alone, VASP made r²SCAN+rVV10 single points on the same structures for 1099 steps of smaller fragments without spin. Its barriers differed from our DFT code's by a mean 0.004 eV (0.6% of their mean size), and by at most 0.03."], "outcome": "The top is a saddle that was converged on DFT's forces, with a negative curvature along its mode. DFT relaxations from its two sides gave the structures before and after it. Those could stop at 0.05 eV/Å, so either may be a shelf and no true minimum.", "top_above_the_reactants_eV": {"rev-vdW-DF2": 0.19, "r²SCAN+rVV10": 0.08, "optB88-vdW": 0.24, "RPBE": 0.52, "range": "0.44 eV, 171% of their mean size (0.16 eV without RPBE)"}, "reaction_energy_eV": {"rev-vdW-DF2": -0.66, "r²SCAN+rVV10": -0.89, "optB88-vdW": -0.56, "RPBE": -0.37, "range": "0.52 eV, 84% of their mean size (0.33 eV without RPBE)", "signs": "agree"}, "rates": {"about": "By transition-state theory, at kT/h over the highest in free energy of the top and the two sides, with no tunnelling, diffusion or count of equivalent paths. Where two fragments meet, a constant is per site, and is to be multiplied by both coverages. The adsorbate's atoms vibrate harmonically on a rigid slab, with imaginary modes and those under 50 cm⁻¹ raised to that, which understates the entropy of what is loosely bound.", "°C": [200, 300, 400], "forward": {"rev-vdW-DF2_zero_point_change_to_the_top_eV": -0.06, "rev-vdW-DF2_prefactor_over_the_top_at_300_°C_per_s": "3.3e+12", "log10_rate_constant_per_s": {"rev-vdW-DF2": [11.0, 11.3, 11.5], "r²SCAN+rVV10": [12.3, 12.3, 12.4], "optB88-vdW": [10.6, 10.9, 11.2], "RPBE": [7.6, 8.5, 9.1], "range": [4.7, 3.8, 3.3], "range_without_RPBE": [1.7, 1.4, 1.2]}}, "backward": {"rev-vdW-DF2_zero_point_change_to_the_top_eV": 0.03, "rev-vdW-DF2_prefactor_over_the_top_at_300_°C_per_s": "2.4e+12", "log10_rate_constant_per_s": {"rev-vdW-DF2": [2.9, 4.6, 5.7], "r²SCAN+rVV10": [1.7, 3.6, 4.9], "optB88-vdW": [3.6, 5.1, 6.2], "RPBE": [2.6, 4.3, 5.5], "range": [1.9, 1.5, 1.3], "range_without_RPBE": [1.9, 1.5, 1.3]}}}, "in_rev-vdW-DF2": {"apart": {"Mo((CH3)3CN)(N(CH3)2)2*": "Mo to 7 Mo; N to 1 Mo (×3)", "Mo((CH3)3CN)(N(CH3)2)*": "Mo to 7 Mo; C to 1 Mo; N to 2 Mo; N to 1 Mo", "N(CH3)2*": "N to 2 Mo"}, "along_the_path": {"before": {"eV_against_the_top_on_the_structures_mesh": -0.03, "parting_Mo1–N20_Å": 2.35, "bonded": "Mo to 7 Mo; N to 2 Mo; N to 1 Mo (×2)"}, "top": {"eV_against_the_top_on_the_structures_mesh": 0.0, "parting_Mo1–N20_Å": 2.67, "bonded": "Mo to 7 Mo; N to 2 Mo; N to 1 Mo (×2)"}, "after": {"eV_against_the_top_on_the_structures_mesh": -0.95, "parting_Mo1–N20_Å": 4.33, "bonded": "Mo to 7 Mo; N to 2 Mo (×2); N to 1 Mo"}}, "at_the_top": {"bonds_to_the_slab_Å": {"Mo1–Mo(s)": [2.59, 2.62, 2.82, 2.85, 3.03, 3.07, 3.24], "N15–Mo(s)": [2.08, 2.21], "N20–Mo(s)": [2.06], "N29–Mo(s)": [2.16]}, "own_bonds_Å": {"C2–C6": 1.54, "C6–C7": 1.53, "C6–C11": 1.54, "Mo1–N15": 2.07, "C6–N15": 1.49, "C16–N20": 1.46, "N20–C21": 1.47, "Mo1–N29": 2.17, "C25–N29": 1.48, "N29–C30": 1.48}, "bader_charge_e": -1.24, "bader_charges_e": {"Mo1": 0.77, "C2": -0.01, "C6": 0.35, "C7": -0.03, "C11": 0.01, "N15": -1.22, "C16": 0.34, "N20": -1.09, "C21": 0.28, "C25": 0.28, "N29": -1.11, "C30": 0.3}, "work_function_eV": {"clean": 4.27, "with_it": 3.47}, "d_band_centre_of_the_bonded_atoms_when_clean_eV": -0.17, "largest_move_of_a_slab_atom_Å": 0.19, "wavenumbers_cm-1": "72i 54 66 73 76 91 115 130 135 139 148 171 175 188 192 215 226 229 235 248 263 274 282 305 308 319 366 383 405 411 474 485 494 504 553 761 881 882 888 889 897 937 983 1001 1006 1014 1054 1061 1087 1099 1110 1113 1137 1187 1189 1194 1197 1294 1330 1356 1368 1373 1390 1396 1397 1399 1409 1412 1416 1420 1426 1427 1431 1438 1442 1444 1450 1471 2736 2852 2864 2872 2885 2890 2895 2907 2923 2930 2938 2945 2950 2971 2971 2975 2976 2985 2999 3011 3075", "structure_Å": "Mo1 0.00 0.00 1.08; C2 -3.65 1.07 2.83; H3 -3.01 1.98 2.82; H4 -4.19 1.05 3.79; H5 -4.39 1.17 2.02; C6 -2.80 -0.20 2.66; C7 -3.75 -1.40 2.63; H8 -4.59 -1.16 1.94; H9 -3.23 -2.33 2.33; H10 -4.22 -1.58 3.61; C11 -1.83 -0.26 3.84; H12 -1.29 0.70 3.92; H13 -2.37 -0.41 4.79; H14 -1.09 -1.06 3.73; N15 -2.04 -0.11 1.37; C16 1.81 -2.60 2.80; H17 2.59 -2.07 2.25; H18 1.82 -2.27 3.86; H19 2.06 -3.68 2.78; N20 0.51 -2.38 2.18; C21 -0.48 -3.24 2.84; H22 -0.65 -2.94 3.89; H23 -0.14 -4.29 2.83; H24 -1.45 -3.20 2.31; C25 0.95 2.26 2.90; H26 1.69 3.08 2.98; H27 0.07 2.65 2.37; H28 0.66 1.94 3.92; N29 1.53 1.11 2.15; C30 2.62 0.56 2.98; H31 2.23 0.05 3.88; H32 3.29 1.38 3.31; H33 3.22 -0.15 2.39; Mo(s) 0.00 0.14 -1.50; Mo(s) -2.27 -1.13 -0.57; Mo(s) 2.23 -1.13 -0.70; Mo(s) 0.00 2.72 -0.67; Mo(s) 0.05 -2.46 0.17; Mo(s) -2.21 1.50 0.08; Mo(s) 2.23 1.43 0.14"}}, "notes": ["Whatever has over nine atoms other than H is in a wider cell than the rest. Each energy is taken against its own cell's clean slab."], "run_times": ["a search for a fragment's poses with the learned potential PET-MAD (141 atoms): 1,473 s on 16 vCPUs (Intel Xeon).", "a search for a step's saddles with the learned potential PET-MAD (141 atoms): 2,503 s on 16 vCPUs (Intel Xeon).", "rev-vdW-DF2 search for a saddle and its ends in our DFT code, with the learned potential PET-MAD choosing the steps (141 atoms): 1,858 s on 16 vCPUs (AMD EPYC).", "rev-vdW-DF2 relaxation of a slab in our DFT code (108 atoms): 110 s on 16 vCPUs (AMD EPYC).", "rev-vdW-DF2 single point on a slab in our DFT code, with a search for lower electronic states, 3 runs (108 to 141 atoms): 54 to 1,871 s each on 16 vCPUs (AMD EPYC, Intel Xeon).", "r²SCAN+rVV10 single point on a slab in our DFT code, with a search for lower electronic states, 2 runs (108 to 141 atoms): 330 to 518 s each on 16 vCPUs (Intel Xeon).", "optB88-vdW single point on a slab in our DFT code, with a search for lower electronic states, 2 runs (108 to 141 atoms): 64 to 114 s each on 16 vCPUs (AMD EPYC).", "RPBE single point on a slab in our DFT code, with a search for lower electronic states, 2 runs (108 to 141 atoms): 70 to 140 s each on 16 vCPUs (AMD EPYC, Intel Xeon).", "searches for saddles and their ends with a learned potential, and not DFT (141 atoms): 23 s on one shared H100.", "rev-vdW-DF2 force constants of an adsorbate by finite differences in our DFT code, 6 runs (141 atoms): 1,412 to 2,339 s each on 16 vCPUs (AMD EPYC, Intel Xeon)."]}